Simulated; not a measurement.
{"series": "Guests put into the same voids of amorphous Mo₂C, in which only the guest changes", "guest": "Ir", "host": "amorphous Mo₂C", "what": "One extra Ir atom, put in turn into each cell's roomiest void and the roomiest that lies 4.5 Å or more from that, and the lowest way that was found out of the place in which it comes to rest. That can be the site of a host atom, which it has pushed away. These are single hops, often uphill or with neighbours moving too, and not a path across the film.", "method": "Plane-wave PAW DFT in our DFT code, in neutral cells at the host's own lattice, with a Gaussian smearing of 0.1 eV and no vibrational terms. r²SCAN relaxed the atoms to about 0.025 eV/Å, and ran climbing-image elastic bands to 0.06, at the one k-point (¼, ¼, ¼) and without the program's default test that a top has only one unstable direction. Its energies are single points with a search for lower electronic states, on a shifted 2×2×2 mesh, with a smooth cutoff centred on 570 eV, and are extrapolated to no smearing. PBEsol and RPBE have the same structures, scaled to the host's volume in that functional, with no relaxation or search of their own, so a very low barrier can come out negative. They start from r²SCAN's state, or for a foreign guest from V to Ni afresh, with a moment on it.", "search": "The learned potential PET-MAD-S 1.6 let the guest fall, up to six times, to any lower state that it found within 2 Å or behind a barrier under 0.3 eV. It then pulled it in up to 16 directions until it rested in a well 2 Å or more away, and relaxed up to six of those paths. r²SCAN ran up to four of the lowest. From r²SCAN's start, another learned potential then made bands to up to 32 points around the guest, and r²SCAN ran up to three of the lowest. Where r²SCAN met a lower start, both searches proposed again from there, for up to six rounds in all. r²SCAN's lowest band from the last start that moves the guest 1.8 Å or more is given, with any that ends in a well preferred. In 1 of the voids a like guest's result pointed to a much lower path or site, so its path, or its whole structure with this guest in its place, was tried too, with more rounds from any lower start. ", "definitions": "The solution energy is the cell's with the guest, less the host's and that of an atom of the guest's element. Where the host relaxed to a lower state once the guest was taken out, that state is the reference (host_settled_by_eV). The barrier is the path's top over its start, and the top over the element is the sum of those two. Any settling of the glass along the path counts in its top and end. An element's reference is its crystal, relaxed in each functional: face-centred cubic Ir. A rate is (kT/h) exp(−barrier/kT), with that prefactor assumed, for a guest that is already at the start. It ignores the hop back, and so is no rate of diffusion. Neighbours lie within 0.45 Å of the sum of the two covalent radii. Charges and volumes are Bader's, and are null where the program warned of unstable basins at or beside the guest, and for Be, whose charges proved erratic. Moments are Hirshfeld's, and in a host that is otherwise no magnet a small one on the cell alone may be an artefact. atoms_near lists those within 3.6 Å of the guest, by their x, y and z from it in Å. band is at the one k-point, and gives each image's distance of the guest from its start in Å, and its energy in eV. Of the other bands, an unfinished one was usually stopped as too high, so its top is no saddle, and one to no well ends under 0.05 eV below its top. band's_warnings are the program's own codes. estimated_change_at_a_relaxed_volume_eV comes from the pressures and the bulk modulus, and isn't included in any value.", "lab_check": "This missed its check. It rests on three loose measurements of Cu's activation energy, with a mark of 25% on average. The last probably includes the energy of solution, and our mean top over the element is 58% under it. We found no value that we could use for amorphous Ta–N, Ta–Si–N, Ti–Si–N, W–N or a carbide. In 32 scored cases in metallic glasses the same barrier was on average 53% off, and too low in all. So these single hops' barriers and rates shouldn't be taken for those of long-range diffusion. No solution energy was checked.", "known_errors": "Sites differ, so in nitrides and carbides a case's mean solution energy has a standard error of about 0.24 eV (34% of its typical size), and its mean barrier one of 0.23 eV (18%). In other hosts those are 0.16 eV (26%) and 0.18 eV (16%). A missed path leaves a barrier too high, and a missed site leaves a solution energy too high and usually its barrier too low. A settling of the glass that no run exposed counts as binding, and leaves a solution energy too low. The later rounds of the search lowered the first round's top by over 0.1 eV in 161 of 791 voids. In 5% of hops the motion across the top is chiefly the host's, so the barrier of the guest's own step may differ. In 15 cases, a search twice as hard from another seed moved 90 solution energies by a mean of 0.24 eV (31% of their mean size): 22 down and 14 up by over 0.1 eV, and at worst by 2.0. It moved 88 barriers by a mean of 0.29 eV (22% of their mean size): 22 down and 24 up by over 0.1 eV, and at worst by 2.5. It moved those 15 cases' mean barriers by a mean of 0.16 eV (12% of their mean size). Going from the one k-point to the mesh moved 1309 barriers of voids and vacancies by a mean of 0.05 eV (5% of their mean size), and a 3×3×3 mesh then moved 16 voids' barriers by a mean of 0.02 eV (1% of their mean size). VASP's r²SCAN, on the same structures, differed from 23 barriers by a mean of 0.005 eV (0.5% of their mean size). The test of a top's order left 13 voids' barriers unchanged, 12 of them in metallic glasses. Three more, in trial cells of nitrides, gave no comparison, as the repeat found a lower start. No larger cell was tried.", "the_host": {"cells": "3 periodic cells with no surface, chosen from four or five for a low energy and no strong Bragg peak, though so small a cell can be partly ordered or demixed. Learned potentials quenched them from the melt (NEP89, under 1 GPa, at about 40 and 200 K/ps). The learned PET-MAD-S 1.6 annealed each briefly and kept whichever of 470 or more local disturbances, swaps of unlike atoms among them, lowered it, and r²SCAN relaxed it to about zero stress. Such a glass can still settle further, and a deposited film can be more porous, less pure or crystalline.", "atoms_in_a_cell": {"C": 36, "Mo": 72}, "in_r²SCAN_without_spin": {"density_g_cm3": 9.02, "one_cell's_rough_bulk_modulus_GPa": 280, "states_at_the_Fermi_level_per_eV_and_atom": 0.53, "mean_Bader_charges_e": {"C": -1.48, "Mo": 0.74}}}, "over_the_voids": {"solution_energy_eV": {"count": 6, "r²SCAN's_range": [0.43, 1.24], "r²SCAN's_standard_error": 0.13, "methods'_agreement_beyond_0.05_eV": {"on_each_member's_sign": {"agree": 6, "disagree": 0}, "on_each_pair's_order": {"agree": 9, "disagree": 2, "too_close_to_tell": 4}}}, "barrier_eV": {"count": 6, "r²SCAN's_range": [0.91], "r²SCAN's_standard_error": 0.42, "methods'_agreement_beyond_0.05_eV": {"on_each_member's_sign": {"agree": 6, "disagree": 0}, "on_each_pair's_order": {"agree": 14}}}, "top_over_the_element_eV": {"count": 6, "r²SCAN's_range": [1.9, 3.77], "r²SCAN's_standard_error": 0.32, "methods'_agreement_beyond_0.05_eV": {"on_each_member's_sign": {"agree": 6, "disagree": 0}, "on_each_pair's_order": {"agree": 14, "disagree": 0}}}}, "voids": [{"cell": 1, "took_the_site_of_a_host_atom": "Mo", "solution_energy_eV": {"r²SCAN": 0.44, "PBEsol": 0.69, "RPBE": 0.49}, "end_over_start_eV": {"PBEsol": 2.24, "RPBE": 2.09}, "log10_of_the_hop's_rate_per_s": {"100 °C": {"r²SCAN": -31.8, "PBEsol": -33.0, "RPBE": -29.6, "spread": 3.4}, "400 °C": {"r²SCAN": -11.6, "PBEsol": -12.3, "RPBE": -10.4, "spread": 1.9}}, "in_r²SCAN": {"start's_distance_from_the_void_Å": 2.8, "at_the_start": {"neighbours": {"C": {"count": 1, "shortest_Å": 2.05, "mean_Å": 2.05}, "Mo": {"count": 11, "shortest_Å": 2.6, "mean_Å": 2.91}}, "charge_e": -0.93, "volume_Å³": 19.7, "moment_μB": 0.0}, "host_atoms_displaced_over_1_Å_at_the_start": {"C": 3, "Mo": 2}, "rise_in_the_cell's_pressure_on_insertion_GPa": 4.38, "estimated_change_at_a_relaxed_volume_eV": {"solution_energy": -0.29, "barrier": -0.2}, "at_the_top": {"neighbours": {"C": {"count": 2, "shortest_Å": 2.33, "mean_Å": 2.45}, "Mo": {"count": 8, "shortest_Å": 2.43, "mean_Å": 2.66}}, "charge_e": -0.94, "volume_Å³": 17.8, "moment_μB": 0.0}, "moving_most_across_the_top": "the guest", "at_the_end": {"neighbours": {"C": {"count": 2, "shortest_Å": 1.93, "mean_Å": 1.99}, "Mo": {"count": 10, "shortest_Å": 2.54, "mean_Å": 2.87}}, "charge_e": -0.48, "volume_Å³": 16.3, "moment_μB": 0.0}, "jump_Å": 2.46, "neighbours_left_behind": 6, "other_atoms_that_moved_over_1_Å": ["Mo 2.3", "Mo 1.9", "C 1.7", "C 1.5", "C 1.2"], "band": [[0.0, 0.0], [0.1, 0.17], [0.2, 0.43], [0.6, 1.16], [0.8, 1.79], [1.3], [1.6, 2.62], [1.9, 2.02], [1.9, 2.1], [2.2, 2.18], [2.5, 1.94]], "other_bands'_tops_eV": ["3.01", "3.04", "3.87 (unfinished)", "4.23 (unfinished)"], "moved_with_spin": false, "rise_in_the_cell's_pressure_from_start_to_top_GPa": 1.32}}, {"cell": 1, "solution_energy_eV": {"r²SCAN": 0.43, "PBEsol": 0.47, "RPBE": 0.45}, "barrier_eV": {"r²SCAN": 2.39, "PBEsol": 2.6, "RPBE": 2.36}, "top_over_the_element_eV": {"PBEsol": 3.07, "RPBE": 2.81}, "end_over_start_eV": {"r²SCAN": 1.66, "PBEsol": 1.76, "RPBE": 1.71}, "log10_of_the_hop's_rate_per_s": {"100 °C": {"r²SCAN": -19.3, "PBEsol": -22.2, "RPBE": -19.0, "spread": 3.2}, "400 °C": {"r²SCAN": -4.7, "PBEsol": -6.3, "RPBE": -4.5, "spread": 1.8}}, "in_r²SCAN": {"start's_distance_from_the_void_Å": 0.5, "at_the_start": {"neighbours": {"C": {"count": 1, "shortest_Å": 1.99, "mean_Å": 1.99}, "Mo": {"count": 10, "shortest_Å": 2.59, "mean_Å": 2.78}}, "charge_e": -0.82, "volume_Å³": 17.4, "moment_μB": 0.0}, "host_atoms_displaced_over_1_Å_at_the_start": {"C": 1}, "rise_in_the_cell's_pressure_on_insertion_GPa": 3.21, "estimated_change_at_a_relaxed_volume_eV": {"solution_energy": -0.15, "barrier": -0.1}, "at_the_top": {"neighbours": {"C": {"count": 1, "shortest_Å": 2.5, "mean_Å": 2.5}, "Mo": {"count": 9, "shortest_Å": 2.35, "mean_Å": 2.83}}, "charge_e": -0.96, "volume_Å³": 19.0, "moment_μB": 0.0}, "moving_most_across_the_top": "the guest", "at_the_end": {"neighbours": {"C": {"count": 1, "shortest_Å": 2.1, "mean_Å": 2.1}, "Mo": {"count": 8, "shortest_Å": 2.35, "mean_Å": 2.65}}, "charge_e": -1.01, "volume_Å³": 18.1, "moment_μB": 0.0}, "jump_Å": 2.2, "neighbours_left_behind": 6, "other_atoms_that_moved_over_1_Å": ["C 1.8", "C 1.3"], "band": [[0.0, 0.0], [0.1, 0.1], [0.1, 0.18], [0.1, 0.26], [0.2, 0.24], [0.2, 0.15], [0.4, 0.33], [1.0, 1.73], [1.6, 2.43], [2.1, 1.86], [2.2, 1.6]], "other_bands'_tops_eV": ["2.43", "2.44", "2.74 (unfinished)", "3.30 (unfinished)", "3.93 (unfinished)", "2.61 (unfinished)"], "moved_with_spin": false, "rise_in_the_cell's_pressure_from_start_to_top_GPa": 0.89}}, {"cell": 2, "took_the_site_of_a_host_atom": "Mo", "solution_energy_eV": {"r²SCAN": 1.24, "PBEsol": 1.33, "RPBE": 1.29}, "barrier_eV": {"r²SCAN": 0.97, "PBEsol": 0.91, "RPBE": 0.79}, "top_over_the_element_eV": {"r²SCAN": 2.21, "PBEsol": 2.25, "RPBE": 2.08}, "end_over_start_eV": {"r²SCAN": 0.36, "PBEsol": -0.06, "RPBE": 0.1}, "log10_of_the_hop's_rate_per_s": {"100 °C": {"r²SCAN": -0.3, "PBEsol": 0.6, "RPBE": 2.2, "spread": 2.5}, "400 °C": {"r²SCAN": 5.9, "PBEsol": 6.3, "RPBE": 7.2, "spread": 1.3}}, "in_r²SCAN": {"start's_distance_from_the_void_Å": 2.0, "at_the_start": {"neighbours": {"C": {"count": 2, "shortest_Å": 2.25, "mean_Å": 2.44}, "Mo": {"count": 9, "shortest_Å": 2.42, "mean_Å": 2.72}}, "charge_e": -1.02, "volume_Å³": 18.1, "moment_μB": 0.0}, "host_atoms_displaced_over_1_Å_at_the_start": {"Mo": 2}, "rise_in_the_cell's_pressure_on_insertion_GPa": 3.54, "estimated_change_at_a_relaxed_volume_eV": {"solution_energy": -0.18, "barrier": -0.06}, "at_the_top": {"neighbours": {"Mo": {"count": 9, "shortest_Å": 2.44, "mean_Å": 2.8}}, "charge_e": -1.15, "volume_Å³": 19.9, "moment_μB": 0.0, "atoms_near": "Mo -0.92 0.38 2.23; Mo 0.91 -2.33 -0.04; Mo 1.42 1.65 -1.31; Mo -2.46 -0.80 -0.30; Mo 2.53 -0.09 0.67; Mo -1.66 1.50 -1.75; C -0.25 2.79 -0.73; Mo -0.99 -1.30 -2.43; C 0.00 0.49 -2.98; Mo 1.11 3.00 0.86; Mo -1.29 -2.55 1.83; Mo 1.74 -0.85 -2.81; C 0.31 -2.76 -2.07; C 0.34 2.27 2.62"}, "moving_most_across_the_top": "Mo, 2.5 Å from the guest", "at_the_end": {"neighbours": {"C": {"count": 1, "shortest_Å": 2.14, "mean_Å": 2.14}, "Mo": {"count": 10, "shortest_Å": 2.41, "mean_Å": 2.8}}, "charge_e": -1.13, "volume_Å³": 18.7, "moment_μB": 0.0}, "jump_Å": 2.25, "neighbours_left_behind": 5, "other_atoms_that_moved_over_1_Å": ["Mo 2.0", "Mo 1.2", "C 1.0"], "band": [[0.0, 0.0], [0.1, 0.11], [0.3, 0.38], [0.6, 0.95], [0.9, 0.65], [0.9, 0.67], [1.1, 0.75], [1.7, 0.61], [2.1, 0.14], [2.2, 0.16], [2.2, 0.01]], "other_bands'_tops_eV": ["1.93", "3.29 (unfinished)", "5.05 (unfinished)", "3.28 (unfinished)"], "moved_with_spin": false, "rise_in_the_cell's_pressure_from_start_to_top_GPa": 0.53}}, {"cell": 2, "took_the_site_of_a_host_atom": "C", "solution_energy_eV": {"r²SCAN": 0.78, "PBEsol": 0.75, "RPBE": 0.76}, "barrier_eV": {"r²SCAN": 2.99, "RPBE": 2.83}, "top_over_the_element_eV": {"r²SCAN": 3.77, "PBEsol": 3.57, "RPBE": 3.59}, "end_over_start_eV": {"r²SCAN": 1.68, "PBEsol": 1.42, "RPBE": 1.61}, "log10_of_the_hop's_rate_per_s": {"100 °C": {"r²SCAN": -27.5, "PBEsol": -25.2, "RPBE": -25.4, "spread": 2.3}, "400 °C": {"r²SCAN": -9.3, "PBEsol": -8.0, "RPBE": -8.1, "spread": 1.3}}, "in_r²SCAN": {"start's_distance_from_the_void_Å": 1.0, "at_the_start": {"neighbours": {"C": {"count": 1, "shortest_Å": 2.23, "mean_Å": 2.23}, "Mo": {"count": 9, "shortest_Å": 2.42, "mean_Å": 2.69}}, "charge_e": -1.07, "volume_Å³": 17.7, "moment_μB": 0.0}, "host_atoms_displaced_over_1_Å_at_the_start": {"C": 1}, "rise_in_the_cell's_pressure_on_insertion_GPa": 3.47, "estimated_change_at_a_relaxed_volume_eV": {"solution_energy": -0.17, "barrier": -0.02}, "at_the_top": {"neighbours": {"C": {"count": 2, "shortest_Å": 2.07, "mean_Å": 2.09}, "Mo": {"count": 7, "shortest_Å": 2.41, "mean_Å": 2.65}}, "charge_e": -0.59, "volume_Å³": 17.5, "moment_μB": 0.0}, "moving_most_across_the_top": "the guest", "at_the_end": {"neighbours": {"C": {"count": 2, "shortest_Å": 2.05, "mean_Å": 2.11}, "Mo": {"count": 9, "shortest_Å": 2.49, "mean_Å": 2.76}}, "charge_e": -0.75, "volume_Å³": 17.0, "moment_μB": 0.0}, "jump_Å": 3.71, "neighbours_left_behind": 8, "other_atoms_that_moved_over_1_Å": ["Mo 1.1"], "band": [[0.0, 0.0], [0.1, 0.05], [0.3, 0.73], [1.0, 1.98], [2.1, 3.0], [3.2, 1.65], [3.6, 1.03], [3.6, 1.06], [3.8, 1.15], [3.8, 1.52], [3.7, 1.79]], "band's_warnings": ["neb_end_point"], "other_bands'_tops_eV": ["3.25", "3.26", "3.27", "3.24 (unfinished)", "5.15 (unfinished)"], "moved_with_spin": false, "rise_in_the_cell's_pressure_from_start_to_top_GPa": 0.23}}, {"cell": 3, "solution_energy_eV": {"PBEsol": 0.74, "RPBE": 0.99}, "barrier_eV": {"PBEsol": 1.58, "RPBE": 1.43}, "top_over_the_element_eV": {"PBEsol": 2.31, "RPBE": 2.41}, "end_over_start_eV": {"PBEsol": 1.5, "RPBE": 1.25}, "log10_of_the_hop's_rate_per_s": {"100 °C": {"r²SCAN": -7.1, "PBEsol": -8.4, "RPBE": -6.4, "spread": 2.0}, "400 °C": {"r²SCAN": 2.1, "PBEsol": 1.3, "RPBE": 2.5, "spread": 1.2}}, "in_r²SCAN": {"start's_distance_from_the_void_Å": 0.2, "at_the_start": {"neighbours": {"C": {"count": 4, "shortest_Å": 2.04, "mean_Å": 2.13}, "Mo": {"count": 9, "shortest_Å": 2.59, "mean_Å": 2.81}}, "charge_e": -0.13, "volume_Å³": 14.5, "moment_μB": 0.0}, "host_atoms_displaced_over_1_Å_at_the_start": {}, "rise_in_the_cell's_pressure_on_insertion_GPa": 2.13, "estimated_change_at_a_relaxed_volume_eV": {"solution_energy": -0.06, "barrier": -0.02}, "at_the_top": {"neighbours": {"C": {"count": 3, "shortest_Å": 2.08, "mean_Å": 2.13}, "Mo": {"count": 8, "shortest_Å": 2.48, "mean_Å": 2.81}}, "charge_e": -0.31, "volume_Å³": 16.4, "moment_μB": 0.0}, "moving_most_across_the_top": "the guest", "at_the_end": {"neighbours": {"C": {"count": 1, "shortest_Å": 2.07, "mean_Å": 2.07}, "Mo": {"count": 9, "shortest_Å": 2.41, "mean_Å": 2.77}}, "charge_e": -0.82, "volume_Å³": 18.1, "moment_μB": 0.0}, "jump_Å": 2.31, "neighbours_left_behind": 8, "other_atoms_that_moved_over_1_Å": ["Mo 1.0"], "band": [[0.0, 0.0], [0.1, 0.23], [0.6, 0.69], [0.8, 0.74], [0.8, 1.03], [1.0, 1.6], [1.3], [1.9, 1.7], [2.3, 1.7]], "band's_warnings": ["neb_end_point"], "other_bands'_tops_eV": ["1.82", "1.83", "1.86", "1.99 (unfinished)", "2.00 (unfinished)"], "moved_with_spin": false, "rise_in_the_cell's_pressure_from_start_to_top_GPa": 0.24}}, {"cell": 3, "took_the_site_of_a_host_atom": "Mo", "doubts": ["Some of these results are doubtful; see the notes after them."], "solution_energy_eV": {"PBEsol": 0.56, "RPBE": 0.88}, "barrier_eV": {"r²SCAN": 0.91, "PBEsol": 1.24, "RPBE": 0.92}, "top_over_the_element_eV": {"r²SCAN": 1.9, "PBEsol": 1.8, "RPBE": 1.8}, "end_over_start_eV": {"r²SCAN": 0.55, "PBEsol": 0.98, "RPBE": 0.54}, "log10_of_the_hop's_rate_per_s": {"100 °C": {"r²SCAN": 0.7, "PBEsol": -3.9, "RPBE": 0.4, "spread": 4.6}, "400 °C": {"r²SCAN": 6.4, "PBEsol": 3.9, "RPBE": 6.2, "spread": 2.5}}, "in_r²SCAN": {"start's_distance_from_the_void_Å": 2.2, "at_the_start": {"neighbours": {"C": {"count": 2, "shortest_Å": 2.18, "mean_Å": 2.37}, "Mo": {"count": 11, "shortest_Å": 2.6, "mean_Å": 2.94}}, "charge_e": -0.77, "volume_Å³": 19.2, "moment_μB": 0.0}, "host_atoms_displaced_over_1_Å_at_the_start": {"C": 1, "Mo": 2}, "rise_in_the_cell's_pressure_on_insertion_GPa": 1.52, "estimated_change_at_a_relaxed_volume_eV": {"solution_energy": -0.03, "barrier": -0.12}, "at_the_top": {"neighbours": {"C": {"count": 1, "shortest_Å": 1.98, "mean_Å": 1.98}, "Mo": {"count": 11, "shortest_Å": 2.46, "mean_Å": 2.82}}, "charge_e": -1.04, "volume_Å³": 18.3, "moment_μB": 0.0}, "moving_most_across_the_top": "C, 4.4 Å from the guest", "at_the_end": {"neighbours": {"C": {"count": 1, "shortest_Å": 1.97, "mean_Å": 1.97}, "Mo": {"count": 10, "shortest_Å": 2.45, "mean_Å": 2.79}}, "charge_e": -1.07, "volume_Å³": 18.8, "moment_μB": 0.0}, "jump_Å": 2.02, "neighbours_left_behind": 4, "other_atoms_that_moved_over_1_Å": ["Mo 2.0", "C 1.7", "Mo 1.6", "C 1.1", "C 1.0", "Mo 1.0"], "band": [[0.0, 0.0], [0.2, 0.17], [0.6, 0.3], [1.3, 0.81], [1.7, 0.77], [1.9, 0.96], [2.0, 0.65]], "other_bands'_tops_eV": ["2.65 (unfinished)", "3.40 (unfinished)", "4.86 (unfinished)"], "moved_with_spin": false, "rise_in_the_cell's_pressure_from_start_to_top_GPa": 1.73}, "notes_on_the_results": {"doubts": ["The motion across the top is chiefly that of other atoms, so the barrier of the hopping atom's own step may differ."]}}], "run_times": ["a search for paths on the learned potential PET-MAD-S 1.6 (109 atoms): 4,945 s on 16 vCPUs (AMD EPYC).", "r²SCAN relaxations and elastic bands in our DFT code, for a guest in a void, 13 runs (109 atoms): 33 to 171 s each on one H200.", "searches for saddles and their ends with a learned potential, and not DFT, 6 runs (109 atoms): 57 to 287 s each on one shared H100.", "searches for lower electronic states, and single points in r²SCAN, PBEsol and RPBE, in our DFT code, 5 runs (109 atoms): 79 to 105 s each on one H200.", "a search for paths on the learned potential PET-MAD-S 1.6 (109 atoms): 1,981 s on 4 vCPUs (AMD EPYC).", "r²SCAN relaxations and elastic bands in our DFT code, for a guest in a void (109 atoms): 67 s on one H100.", "searches for lower electronic states, and single points in r²SCAN, PBEsol and RPBE, in our DFT code (109 atoms): 93 s on one H100.", "r²SCAN relaxation of an element's crystal in our DFT code (1 atoms): 9 s on 8 vCPUs (AMD EPYC).", "PBEsol relaxation of an element's crystal in our DFT code (1 atoms): 7 s on 8 vCPUs (AMD EPYC).", "RPBE relaxation of an element's crystal in our DFT code (1 atoms): 7 s on 8 vCPUs (AMD EPYC).", "searches for lower electronic states, and single points in r²SCAN, PBEsol and RPBE, in our DFT code, 3 runs (108 atoms): 843 to 1,228 s each on 16 vCPUs (AMD EPYC)."]}